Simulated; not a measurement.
{"formula": "Sr5CaSb4", "space_group": "C2/m", "property": "effective masses", "method": {"name": "r²SCAN+rVV10 without spin–orbit coupling or phonons, as the bare bands' conductivity masses, averaged over each edge's carriers at 300 K", "program": "The DFT code and BoltzTraP2 26.3.1"}, "notes": ["A carrier's mass is the harmonic mean over directions.", "The distance to the next band is the least at one k-point, among the states within 0.1 eV of the edge.", "Spin–orbit coupling on its heavy atoms can change the masses markedly.", "Values are capped at 50 mₑ. A heavier mass is only rough, and the interpolation's noise can make it far too light.", "Coordinates of k are in the reciprocal axes of the conventional cell."], "caution": "Some of these results are doubtful; see the notes after them.", "values": {"electron_mass_mₑ": 0.53, "electron_masses_by_direction_mₑ": {"along a": 0.38, "along b": 0.51, "normal to the ab plane": 0.96}, "electron_density_of_states_mass_mₑ": 0.89, "effective_density_of_conduction_states_at_300_K_per_cm3": 2.1e+19, "conduction_bottom_at": "near k = (1, 0.36, 0)", "distance_to_the_next_conduction_band_eV": 0.39, "hole_mass_mₑ": 0.31, "hole_masses_by_direction_mₑ": {"along c": 0.12, "along b": 0.87, "normal to the bc plane": "over 50"}, "hole_density_of_states_mass_mₑ": 1.2, "effective_density_of_valence_states_at_300_K_per_cm3": 3.4e+19, "valence_top_at": "zone-boundary point k = (1, 0, 0)", "distance_to_the_next_valence_band_eV": 0.95}, "structure": {"cell": {"a": 17.599, "b": 5.272, "c": 8.155, "beta": 91.76}, "sites": [["Sr", "2a", 0, 0, 0], ["Sr", "4i", 0.3386, 0, -0.0079], ["Sr", "4i", 0.3429, 0, 0.5171], ["Ca", "2c", 0, 0, 0.5], ["Sb", "4i", 0.1892, 0, 0.2478], ["Sb", "4i", 0.4807, 0, 0.2565]], "relaxed_in": "r²SCAN+rVV10", "starting_structure": "a calculated one from the Alexandria database"}, "ground_state": {"method": "r²SCAN+rVV10", "program": "dft", "energy_above_hull_meV_per_atom": 94, "magnetic_order": "none"}, "notes_on_the_results": {"notes": ["Holes, whose edge lies at the zone-boundary point k = (1, 0, 0): 0.12 mₑ along c, 0.87 along b and 190 normal to the bc plane, with a harmonic mean of 0.31. Their density-of-states mass, with all bands and valleys, is 1.23 mₑ. At the edge's own wavevector, the next band lies 1.46 eV lower. Among the states within 0.1 eV of the edge, that vertical distance falls to about 0.95 eV.", "With spin–orbit coupling the valence top is at Γ, so the holes' masses may differ from these.", "The gap of these bands, 0.20 eV, is well under HSE06's with spin–orbit coupling, 0.47, so a light band's mass is probably too light.", "The remaining notes are on the crystal's structure and ground state.", "In r²SCAN+rVV10, a gap as narrow as this crystal's is often half the real one, or less."], "on_the_method": {"known_error": "These bands' gap is far from HSE06's, which our tests don't cover, and a light band's mass can then be off by a factor of two or more."}}, "run_times": {"this_property": ["r²SCAN+rVV10 single point with band energies, 6 runs (10 atoms, 72 k-points): from 10 s (bands at 50 k-points) to 27 s (bands at 320 k-points) on 16 vCPUs, summing to 1.8 min.", "r²SCAN+rVV10 single point with band energies (10 atoms, 72 k-points, bands at 2 k-points): 14 s on 4 vCPUs (AMD EPYC).", "BoltzTraP2, band interpolation and Boltzmann transport (10 atoms, 3 bands, 778 irreducible k-points): 22 s on 4 vCPUs (AMD EPYC).", "Together these used 32 vCPU-minutes."]}}